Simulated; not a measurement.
{"material": "amorphous Ta₇₅Zn₁₉Ti₆ oxide", "family": "optical oxide films and glasses", "design": {"base": "Ta", "second": "Zn", "second_percent": 19, "third": "Ti", "third_percent": 6, "fourth": null, "fourth_percent": 0}, "nominal_atomic_percent": {"O": 68.6, "Ta": 23.55, "Ti": 1.88, "Zn": 5.97}, "method": "The learned potential PET-MAD-S 1.6 cooled 6 melts of about 102 atoms (starting temperature 3900 to 4400 K) at 85 to 97 K/ps, with its pressure corrected to DFT's, to 45% of their starting temperature, and then to 300 K in a few ps. r²SCAN+rVV10 then relaxed each glass's atoms and volume at 0 K. Springs kept the hot anions from pairing. So fast a quench leaves more disorder than a real glass has, and the composition may really crystallise or unmix. VASP then calculated the cells in r²SCAN+rVV10 at one k-point, without spin. A cell counts as relaxed if no force is over 0.15 eV/Å. A learned potential proposes how the ions follow a strain or a field, and directions in which it slides are pinned. That can leave one cell's modulus a fifth too high. The moduli are Voigt's averages, an upper bound. Neighbours are counted within 1.32 times the cation's usual distance to its three nearest anions, and their means are over the cations. The mean bond length averages each kind of bond's median. The formation energy is from the elements' crystals and molecules, whose runs had their own cutoff and k-meshes, with no correction. The electrons' responses are plain r²SCAN's. The spectrum is of independent electrons on a finer mesh, with the empty bands raised by HSE06's shift. Tauc's line is fitted where α is 30,000 to 200,000 per cm, and no gap is given where it ends well below the cells' lowest transitions. The index is at 633 nm, from ε∞ in a finite field, with that spectrum's dispersion.", "check_against_measurements": {"summary": "Against measurements on dense films and bulk glasses of oxides and oxynitrides, this method's mean error, and its root-mean-square error in a change, were: density 1% low and 5% (45 cases); Young's modulus 18% low and 21% (29 cases); index 1% high and 3% (34 cases); dielectric constant κ 3% low and 37% (76 cases); Tauc gap 13% low and 23% (31 cases, and 1 with no value). Over amorphous materials of all sorts, they were 1% high and 2% for 50 bond lengths, and 1% high and 13% for 53 coordination numbers. No formation energy or thermal conductivity was compared.", "properties": {"density": {"bar": "met", "least_change_taken_as_resolved": "12%"}, "Young's modulus": {"bar": "missed, with an error in a change of 21% (23% among films), against a bar of 11% and 64% for predicting no change", "least_change_taken_as_resolved": "26%"}, "refractive index": {"bar": "missed, with an error in a change of 4.1% among films, against a bar of 3.5% and 19% for predicting no change", "least_change_taken_as_resolved": "7%"}, "dielectric constant κ": {"bar": "missed, with an error in a change of 37% (45% among films), against a bar of 15% and 90% for predicting no change", "least_change_taken_as_resolved": "57%"}, "Tauc gap": {"bar": "missed, with an error in a change of 23%, against a bar of 9% and 39% for predicting no change", "least_change_taken_as_resolved": "26%"}, "mean bond length": {"bar": "missed, with an error in a change of 2.7% among films, against a bar of 2% and 22% for predicting no change", "least_change_taken_as_resolved": "4%"}, "mean coordination number": {"bar": "missed, with an error in a change of 13% (15% among films), against a bar of 10% and 69% for predicting no change", "least_change_taken_as_resolved": "17%"}}}, "density_g_per_cm3": {"mean": 7.136, "standard_error": 0.175, "cells": 6}, "youngs_modulus_gpa": {"mean": 97.509, "standard_error": 6.853, "cells": 6}, "refractive_index": {"mean": 2.078, "standard_error": 0.011, "cells": 4}, "static_dielectric_constant": {"mean": 17.944, "standard_error": 0.758, "cells": 4}, "tauc_gap_ev": {"mean": 4.521, "standard_error": 0.029, "cells": 4}, "mean_coordination": {"mean": 5.516, "standard_error": 0.046, "cells": 6}, "mean_bond_length_angstrom": {"mean": 1.973, "standard_error": 0.005, "cells": 6}, "formation_energy_ev_per_atom": {"mean": -2.868, "standard_error": 0.006, "cells": 6}, "reuss_lower_bound_on_youngs_modulus_gpa": 84.958, "neighbours": {"O": {"Ta": {"number": 1.983, "median_distance_angstrom": 1.973}, "Ti": {"number": 0.152, "median_distance_angstrom": 1.899}, "Zn": {"number": 0.386, "median_distance_angstrom": 2.004}}, "Ta": {"O": {"number": 5.785, "median_distance_angstrom": 1.973}}, "Ti": {"O": {"number": 5.333, "median_distance_angstrom": 1.899}}, "Zn": {"O": {"number": 4.5, "median_distance_angstrom": 2.004}}}, "spectrum": {"note": "Near and below the gap it includes the defect states that so fast a quench leaves.", "photon_energy_ev": [3.5, 4.0, 4.5, 5.0, 5.5, 6.0, 6.5, 7.0, 7.5], "epsilon_2": [0.0, 0.0, 0.015, 0.478, 1.787, 3.497, 4.919, 5.438, 5.236]}, "notes_on_the_results": {"remarks": ["HSE06's highest filled and lowest empty levels at Γ, which may be a defect's, lie 4.66, 4.50, 4.72, 4.55 eV apart in the cells. It puts the six levels on each side of the gap 1.15 eV further apart, on average, than r²SCAN does.", "Tauc's line is fitted to the cells' mean r²SCAN spectrum of independent electrons, raised by that much, where α is 30,000 to 200,000 cm⁻¹. α first reaches 10,000 cm⁻¹ at 4.70 eV and 100,000 cm⁻¹ at 5.25 eV.", "The cells' own indices are 2.057, 2.066, 2.082, 2.107, and those cells' mean density is 7.047 g/cm³."]}, "run_times": ["melt and quench on the learned potential PET-MAD-S 1.6 (with VASP's single points, to correct its pressure), 6 runs (102 atoms): 6,318 to 8,492 s each on 4 vCPUs (AMD EPYC).", "r²SCAN+rVV10 relaxation in VASP, 6 runs (102 atoms): 814 to 3,129 s each on 16 vCPUs (AMD EPYC, Intel Xeon).", "r²SCAN response to a field in VASP, 4 runs (102 atoms): 1,571 to 3,967 s each on 16 vCPUs (AMD EPYC).", "r²SCAN response to a field in VASP (again, by damped steps, as the Born charges had missed their sum rule) (102 atoms): 3,952 s on 16 vCPUs (AMD EPYC).", "r²SCAN+rVV10 force constants in VASP, 4 runs (102 atoms): 862 to 1,753 s each on 16 vCPUs (AMD EPYC, Intel Xeon).", "r²SCAN+rVV10 elastic constants in VASP, 6 runs (102 atoms): 1,440 to 3,256 s each on 16 vCPUs (AMD EPYC, Intel Xeon).", "HSE06 levels in VASP, 4 runs (102 atoms): 221 to 235 s each on 16 vCPUs (AMD EPYC, Intel Xeon).", "r²SCAN optical spectrum in VASP, 4 runs (102 atoms): 568 to 1,277 s each on 16 vCPUs (AMD EPYC, Intel Xeon)."]}